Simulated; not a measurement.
{"formula": "Sr5Al2Bi6", "space_group": "Pbam", "property": "electric field gradients and quadrupole couplings", "method": {"name": "r²SCAN+rVV10", "program": "dft", "known_error": "In our tests on 74 crystals, 83 quadrupole couplings of various elements lay typically 10% from the measured ones, and within 25% four times in five, though small ones can be far off."}, "notes": ["The gradients are for atoms at rest. Vzz is the tensor's principal value of largest size. A coupling is the size of eQVzz/h, for the isotope's tabulated quadrupole moment Q (Stone, IAEA, INDC(NDS)-0833, 2021, and for Bi arXiv:2503.19488). A site's number counts its element's sites in the structure's order. The gradients are calculated with harder PAW data than usual, which can change the gradients at elements other than Bi by about a tenth.", "Spin–orbit coupling is left out, which can move the gradients at and beside Bi. In our tests it moved some heavy elements' by next to nothing, and Bi's in Bi₂Se₃ by over half.", "The remaining notes are on the crystal's structure and ground state.", "Without spin–orbit coupling, the gap in r²SCAN+rVV10 of a compound of Pb, Bi or Po can be far wider than the real one, as it is in PbTe and Bi₂Te₃."], "caution": "Some of these results are doubtful; see the notes after them.", "values": {"sites": {"Sr1": {"Vzz_1e21_V_per_m2": -1.94, "asymmetry": 0.95, "isotope": "87Sr", "quadrupole_coupling_size_MHz": 14.3, "highest_NQR_line_MHz": 2.2}, "Sr2": {"Vzz_1e21_V_per_m2": -1.68, "asymmetry": 0.76, "isotope": "87Sr", "quadrupole_coupling_size_MHz": 12.4, "highest_NQR_line_MHz": 1.96}, "Sr3": {"Vzz_1e21_V_per_m2": 3.44, "asymmetry": 0.32, "isotope": "87Sr", "quadrupole_coupling_size_MHz": 25.3, "highest_NQR_line_MHz": 4.19}, "Al": {"Vzz_1e21_V_per_m2": 1.39, "asymmetry": 0.1, "isotope": "27Al", "quadrupole_coupling_size_MHz": 4.94, "highest_NQR_line_MHz": 1.48}, "Bi1": {"Vzz_1e21_V_per_m2": -63.3, "asymmetry": 0.47, "Vzz_axis": "at 85° to its shortest bond (to Al)", "isotope": "209Bi", "quadrupole_coupling_size_MHz": 646, "highest_NQR_line_MHz": 106}, "Bi2": {"Vzz_1e21_V_per_m2": 92.5, "asymmetry": 0.69, "Vzz_axis": "along b (towards a neighbouring Bi)", "isotope": "209Bi", "quadrupole_coupling_size_MHz": 944, "highest_NQR_line_MHz": 151}, "Bi3": {"Vzz_1e21_V_per_m2": 43.2, "asymmetry": 0.46, "Vzz_axis": "towards a neighbouring Al", "isotope": "209Bi", "quadrupole_coupling_size_MHz": 441, "highest_NQR_line_MHz": 72.2}}}, "structure": {"cell": {"a": 12.859, "b": 14.832, "c": 4.69}, "sites": [["Sr", "2a", 0, 0, 0], ["Sr", "4g", 0.0919, 0.2479, 0], ["Sr", "4g", 0.1688, 0.5188, 0], ["Al", "4h", 0.1728, 0.7095, 0.5], ["Bi", "4g", 0.1622, 0.8177, 0], ["Bi", "4h", 0.0184, 0.3988, 0.5], ["Bi", "4h", 0.1579, 0.093, 0.5]], "relaxed_in": "r²SCAN+rVV10", "starting_structure": "a calculated one from the Alexandria database"}, "ground_state": {"method": "r²SCAN+rVV10", "program": "dft", "energy_above_hull_meV_per_atom": 0, "magnetic_order": "none"}, "notes_on_the_results": {"notes": ["By Löwdin's projections, Bi1's p orbital along the axis of Vzz holds 1.44 electrons, and the two across it 1.13 each on average; Bi2's p orbital along the axis of Vzz holds 0.92 electrons, and the two across it 1.34 each on average; Bi3's p orbital along the axis of Vzz holds 1.13 electrons, and the two across it 1.37 each on average. These counts move charge from anions to cations, so they compare only between sites with like neighbours, and to about 0.03 electron. In our tests such counts followed large changes of a gradient, but not always those of about 10%.", "Where the asymmetry is near 1, Vzz's sign and axis say little.", "The remaining notes are on the crystal's structure and ground state.", "Spin–orbit coupling takes the ground state's density of states at the Fermi level from 0.00 to 0.03 per eV per atom."]}, "run_times": {"this_property": ["r²SCAN+rVV10 single point with electric field gradients (26 atoms, 60 k-points, 800 eV cutoff): 1.8 min on 16 vCPUs (Intel Xeon).", "r²SCAN+rVV10 single point (26 atoms, 60 k-points): 22 s on 16 vCPUs (AMD EPYC).", "Together these used 34 vCPU-minutes."]}}